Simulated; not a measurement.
{"formula": "Tl2Cd(TeO3)2", "space_group": "C2/m", "property": "spin–orbit splittings at the band edges", "method": {"name": "r²SCAN with spin–orbit coupling", "program": "dft", "known_error": "In our tests on 11 semiconductors with no atom heavier than tellurium, r²SCAN's split-off energies were typically 5% under the measured ones (in Carrier and Wei, arXiv:cond-mat/0403409), while its gaps are usually too narrow, and its spin splittings have had only one test against measurement (Sakano et al., arXiv:1205.3005)."}, "notes": ["The bands, and so the gap, were made self-consistent with spin–orbit coupling, with no atom moved.", "The crystal has an inversion, which with time reversal keeps every level twofold, so no band's spins are split.", "Coordinates of k are in the reciprocal axes of the conventional cell.", "The remaining notes are on the crystal's structure and ground state.", "The gap of an oxide of Zn, Cd, In or tetravalent Sn in r²SCAN+rVV10 is often half the real one."], "structure": {"cell": {"a": 9.256, "b": 6.195, "c": 7.313, "beta": 109.64}, "sites": [["Tl", "4i", 0.205, 0, 0.6388], ["Cd", "2a", 0, 0, 0], ["Te", "4i", 0.4019, 0, 0.2374], ["O", "4i", 0.247, 0, -0.0028], ["O", "8j", 0.0324, 0.2719, 0.2291]], "relaxed_in": "r²SCAN+rVV10", "starting_structure": "a calculated one from the Alexandria database"}, "values": {"r²SCAN_gap_without_the_coupling_eV": 1.87, "r²SCAN_gap_with_the_coupling_eV": 1.79, "valence_top_at": "near k = (1, 0.22, 0)", "conduction_bottom_at": "near k = (1, 0.01, −0.5)", "valence_spin_splitting_meV": 0, "valence_spin_splitting_coefficient_α_eV_Å": 0, "conduction_spin_splitting_meV": 0, "conduction_spin_splitting_coefficient_α_eV_Å": 0}, "ground_state": {"method": "r²SCAN+rVV10", "program": "dft", "energy_above_hull_meV_per_atom": 85, "magnetic_order": "none"}, "notes_on_the_results": {"notes": ["Without the coupling, neither edge is a threefold level that lies clear of the other bands, so no split-off energy is given."]}, "run_times": {"this_property": ["r²SCAN single point, 2 runs (11 atoms): 11 s (48 k-points) and 21 s (192 k-points) on 4 vCPUs (Intel Xeon).", "r²SCAN single point with band energies (11 atoms, 48 k-points, bands at 122 k-points): 9 s on 16 vCPUs (Intel Xeon).", "r²SCAN single point with band energies, 2 runs (11 atoms, 48 k-points): 13 s (bands at 30 k-points) and 14 s (bands at 42 k-points) on 4 vCPUs (Intel Xeon).", "r²SCAN+SOC single point with band energies (11 atoms, 48 k-points, with a search for the band edges over many further k-points): 11 s on 16 vCPUs (Intel Xeon).", "Together these used 9.3 vCPU-minutes."]}}